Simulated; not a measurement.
{"title": "H* + H* → H₂(g), at two neighbouring top atoms (Ga–H and Ga–H) on H-covered GaN(0001), strained by +3.0% in its plane", "sort": "recombinative desorption", "process": "epitaxy on GaN from the vapour, or its doping, pretreatment or contamination", "equation": "H* + H* → H₂(g)", "surface": "H-covered GaN(0001), strained by +3.0% in its plane: the face that ends in Ga. Three top atoms in four bear H. The site is two neighbouring top atoms (Ga and Ga), which each bear H. In the equation, * marks a group on the surface.", "series": [{"series": "recombinative desorption, as the strain changes (reaction: H* + H* → H₂(g); crystal: GaN; face: (0001); cover of the other sites: H; at two neighbouring top atoms (Ga–H and Ga–H), with one top atom in four uncovered)", "what_changes": "the strain", "here": "strained by +3.0% in its plane"}, {"series": "recombinative desorption, as the reaction changes (crystal: GaN; face: (0001); cover of the other sites: H; site: two neighbouring top atoms; strain: strained by +3.0% in its plane)", "what_changes": "the reaction", "here": "H* + H* → H₂(g), at two neighbouring top atoms (Ga–H and Ga–H), with one top atom in four uncovered"}], "method": {"slab": "The slab has 8 atomic layers, and was built, before its strain, at the bulk's r²SCAN+rVV10 lattice constants. Its lowest two layers are held, as is the underside's ending of H on three dangling bonds in four and BF₃ on the fourth. The top's reconstruction and cover were chosen, and weren't tested against others. For this record DFT relaxed all but the 45 held atoms of the slab's 126 (Ga₄₈B₃N₄₈H₁₈F₉), in a periodic cell of 11.34 by 11.34 Å at 120° (1.11 nm²) that is 25 Å high.", "dft": "Plane-wave PAW DFT in our DFT code, with a cutoff of 570 eV (around which the plane waves fade out), a 2×2 mesh of k-points shifted from Γ by 0.5 and 0.5 of a step, Gaussian smearing of 0.02 eV and a dipole correction. Each gas is one molecule in a box, at the same cutoff. Structures were converged on r²SCAN+rVV10's own forces, to 0.03 eV/Å unless a doubt says otherwise, by our optimiser, in which a learned potential only chooses the next point. Each energy is then a single point with a search for lower electronic states, magnetic ones included. The values in HSE06-D3(BJ), rev-vdW-DF2 and RPBE are such single points on r²SCAN+rVV10's structures, and not those methods' own minima or saddles. RPBE has no dispersion term, so can put a state that dispersion binds, as it does a large adsorbed molecule, far too high. The values on a finer k-mesh are single points on the same structures.", "search": "Paths were searched with the potential PET-MAD (PET-MAD-S 1.6, learned from r²SCAN without spin), with D3(BJ) added. From 1 choice of reacting atoms it relaxed 95 poses with the bonds half made, tried to climb from 1 of them to saddles, and drove the bonds from 10 other starts, and found 11 paths, repeats included. One of the lowest paths was then tried in DFT. Each saddle has a negative curvature in DFT, and was followed down on both sides. A lower path, or another reaction altogether, may exist.", "zero_point_terms": "They are harmonic, from the vibrations of 9 atoms at and around the reacting bonds, with all the others held. Each is for r²SCAN+rVV10's own states, and needn't suit a method whose value is between others."}, "known_errors": ["This sort of step missed our check against measurements. Against 6 measured barriers to the desorption of H₂ from Si, Ge and diamond, and of HCl and HBr from Ge, with zero-point terms added and the lowest of our mechanisms for each, r²SCAN+rVV10 was off by 0.33 eV on average (15% of their mean size), and too high in 4. On the same structures the error was 0.34 eV (15%) in HSE06-D3(BJ), 0.43 eV (19%) in rev-vdW-DF2, 0.49 eV (21%) in RPBE. Of 8 differences over 0.3 eV between those cases, r²SCAN+rVV10 had the right sign in 8, and was off by 0.63 eV (39%) on average. Most of the references rest on desorption peaks with an assumed prefactor, and are uncertain by about 15%. The largest misses, on diamond, are each for one mechanism. ", "In 94 random steps of this kind, a second search with two to four times the tries found a path more than 0.1 eV lower, or one with no barrier, in 6, where barriers averaged 1.0 eV. Six slower ones hadn't ended, and neither search can find a mechanism that wasn't among its routes.", "On our structures, mostly of non-metals, VASP's single points repeated 133 of r²SCAN+rVV10's barriers to 0.008 eV on average (1% of their mean size), and 159 reaction energies to 0.012 eV (1%). A finer k-mesh moved such values by under 0.01 eV on average (under 1%), and by 0.17 eV at most.", "Energies are electronic ones, extrapolated to no smearing, with no zero-point, thermal or entropy terms and no spin–orbit coupling. They hold for this slab and coverage, and the slab's size wasn't varied for this case."], "reacting_bonds": {"site_and_mechanism": "the two groups join and leave", "bonds_to_form": ["H125–H126"], "bonds_to_break": ["Ga6–H125", "Ga3–H126"]}, "outcome": "One saddle was found on the path.", "values": [{"quantity": "barrier", "definition": "The energy of the saddle less that of the surface before the step.", "eV": {"r²SCAN+rVV10": 2.46, "HSE06-D3(BJ)": 2.59, "rev-vdW-DF2": 2.28, "RPBE": 2.23, "r²SCAN+rVV10 on a finer k-mesh": 2.45}, "agreement": "The slab's 3 methods with dispersion span 0.31 eV, or 13% of r²SCAN+rVV10's value.", "zero_point_term_to_add_eV": {"r²SCAN+rVV10": -0.09}}, {"quantity": "reverse barrier", "definition": "The energy of the saddle less that of the path's end.", "eV": {"r²SCAN+rVV10": 0.33, "HSE06-D3(BJ)": 0.31, "rev-vdW-DF2": 0.28, "RPBE": 0.26, "r²SCAN+rVV10 on a finer k-mesh": 0.33}, "agreement": "The slab's 3 methods with dispersion span 0.05 eV, or 15% of r²SCAN+rVV10's value.", "zero_point_term_to_add_eV": {"r²SCAN+rVV10": -0.02}}, {"quantity": "reaction energy", "definition": "The energy of the products apart less that of the surface before the step. It's negative where the step releases energy. The surface after is the lowest of 2 relaxed forms.", "eV": {"r²SCAN+rVV10": 2.33, "HSE06-D3(BJ)": 2.49, "rev-vdW-DF2": 2.12, "RPBE": 1.91, "r²SCAN+rVV10 on a finer k-mesh": 2.33}, "agreement": "The slab's 3 methods with dispersion agree on the sign, and span 0.37 eV, or 16% of r²SCAN+rVV10's value. RPBE, without dispersion, has the same sign as r²SCAN+rVV10.", "zero_point_term_to_add_eV": {"r²SCAN+rVV10": -0.14}}, {"quantity": "reaction energy before anything leaves", "definition": "The energy of the path's end less that of the surface before the step.", "eV": {"r²SCAN+rVV10": 2.13, "HSE06-D3(BJ)": 2.27, "rev-vdW-DF2": 2.0, "RPBE": 1.97, "r²SCAN+rVV10 on a finer k-mesh": 2.12}, "agreement": "The slab's 3 methods with dispersion agree on the sign, and span 0.27 eV, or 13% of r²SCAN+rVV10's value. RPBE, without dispersion, has the same sign as r²SCAN+rVV10.", "zero_point_term_to_add_eV": {"r²SCAN+rVV10": -0.07}}, {"quantity": "desorption energy of what leaves", "definition": "The energy of the products apart less that of the path's end. It includes the surface's relaxation afterwards, and no barrier to it was searched for.", "eV": {"r²SCAN+rVV10": 0.2, "HSE06-D3(BJ)": 0.22, "rev-vdW-DF2": 0.13, "RPBE": -0.06, "r²SCAN+rVV10 on a finer k-mesh": 0.2}, "agreement": "The slab's 3 methods with dispersion agree on the sign, and span 0.09 eV, or 45% of r²SCAN+rVV10's value. RPBE, without dispersion, has the opposite sign to r²SCAN+rVV10.", "zero_point_term_to_add_eV": {"r²SCAN+rVV10": -0.07}}], "rate_constants": {"about": "log₁₀ of rates in s⁻¹ over one saddle at one site, by harmonic transition-state theory. Each takes its method's energies, and r²SCAN+rVV10's quantum vibrations of the atoms that the zero-point terms cover, with those under 50 cm⁻¹ raised to that. The spread is that of the methods with dispersion. It isn't the whole error, since tunnelling, other paths, anharmonic motion and the other atoms' entropy are left out. None is given where a barrier is too low for the theory, or from a molecule that the method binds by under 3kT. They haven't been checked against measurements, and aren't rates of growth or etching.", "tables": [{"of": "From the surface before the step over the saddle.", "rates": [{"celsius": 700, "log10_per_second": {"r²SCAN+rVV10": 2.0, "HSE06-D3(BJ)": 1.3, "rev-vdW-DF2": 2.9, "RPBE": 3.2}, "spread_in_decades": 1.6}, {"celsius": 900, "log10_per_second": {"r²SCAN+rVV10": 4.2, "HSE06-D3(BJ)": 3.6, "rev-vdW-DF2": 4.9, "RPBE": 5.2}, "spread_in_decades": 1.3}, {"celsius": 1100, "log10_per_second": {"r²SCAN+rVV10": 5.7, "HSE06-D3(BJ)": 5.3, "rev-vdW-DF2": 6.4, "RPBE": 6.6}, "spread_in_decades": 1.1}]}]}, "states": {"about": "All of these are r²SCAN+rVV10's, unless a key names another method. An atom's number is its place in the cell, and a bonded neighbour is any atom within about 1.3 times the sum of the covalent radii, which at a saddle can be a mere contact. Energies count from the surface before the step, with any arriving gas far away. An imaginary wavenumber is from DFT's curvature along a direction that the optimiser's model gave, so its size is a lower limit. Stiff vibrations are the harmonic ones above 1300 cm⁻¹, of the atoms around the reacting bonds alone. Atoms' moments are Hirshfeld's. A slab's gap and edges are those of the whole thin slab at its k-points, surface states and underside included, so they aren't the material's own. Those points omit Γ, so they can overstate even the slab's gap, and serve only to compare states. Where a molecule has no bound empty level, its LUMO is a state of its box. The dipole is the whole cell's, and is positive where its positive end is on top.", "in_order": [{"state": "the surface before the step", "is": "a minimum", "energy_eV": 0.0, "lengths_Å": {"H125–H126": 3.3, "Ga6–H125": 1.55, "Ga3–H126": 1.55}, "stiff_vibrations_per_cm": [1984, 1992], "bonded_neighbours_Å": {"Ga3": "H126 1.55, N17 2.00, N15 2.03, N13 2.03", "Ga6": "H125 1.55, N17 2.00, N16 2.03, N20 2.03", "H125": "Ga6 1.55", "H126": "Ga3 1.55"}, "bader_charges_e": {"Ga3": 1.48, "Ga6": 1.48, "H125": -0.37, "H126": -0.37}, "gap_eV": {"r²SCAN+rVV10": 3.08, "HSE06-D3(BJ)": 3.93}, "band_edges_from_the_vacuum_eV": {"r²SCAN+rVV10": {"highest_filled": -7.33, "lowest_empty": -4.26}, "HSE06-D3(BJ)": {"highest_filled": -7.85, "lowest_empty": -3.92}}, "dipole_e_Å": 0.54}, {"state": "the path's start", "is": "a minimum", "energy_eV": 0.0, "lengths_Å": {"H125–H126": 3.3, "Ga6–H125": 1.55, "Ga3–H126": 1.55}}, {"state": "the saddle", "is": "a saddle", "energy_eV": 2.46, "lengths_Å": {"H125–H126": 0.78, "Ga6–H125": 2.45, "Ga3–H126": 2.4}, "angles_deg": {"Ga6–H125–H126": 121, "Ga3–H126–H125": 122}, "imaginary_wavenumber_per_cm": 368, "stiff_vibrations_per_cm": [3651], "bonded_neighbours_Å": {"Ga3": "N17 2.02, N15 2.04, N13 2.05", "Ga6": "N17 2.01, N20 2.04, N16 2.05", "H125": "H126 0.78", "H126": "H125 0.78"}, "bader_charges_e": {"Ga3": 1.15, "Ga6": 1.14, "H125": -0.04, "H126": -0.04}, "moments_muB": {"cell": 0.0, "Ga3": 0.47, "Ga6": -0.47}, "gap_eV": {"r²SCAN+rVV10": 0.88, "HSE06-D3(BJ)": 1.37}, "dipole_e_Å": 0.63}, {"state": "the path's end", "is": "a minimum", "energy_eV": 2.13, "lengths_Å": {"H125–H126": 0.75, "Ga6–H125": 3.74, "Ga3–H126": 3.69}, "stiff_vibrations_per_cm": [4232], "bonded_neighbours_Å": {"Ga3": "N17 2.01, N13 2.04, N15 2.05", "Ga6": "N17 2.01, N16 2.04, N20 2.05", "H125": "H126 0.75", "H126": "H125 0.75"}, "bader_charges_e": {"Ga3": 1.11, "Ga6": 1.11, "H125": 0.01, "H126": 0.01}, "moments_muB": {"cell": 0.0, "Ga3": 0.52, "Ga6": -0.52}, "gap_eV": {"r²SCAN+rVV10": 1.08, "HSE06-D3(BJ)": 1.56}, "dipole_e_Å": 0.69}, {"state": "the surface after the step", "is": "a minimum", "bonded_neighbours_Å": {"Ga3": "N17 2.00, N13 2.04, N15 2.05", "Ga6": "N17 2.01, N16 2.04, N20 2.05"}, "bader_charges_e": {"Ga3": 1.12, "Ga6": 1.12}, "moments_muB": {"cell": 0.0, "Ga3": 0.51, "Ga6": -0.51}, "gap_eV": {"r²SCAN+rVV10": 1.06, "HSE06-D3(BJ)": 1.53}, "band_edges_from_the_vacuum_eV": {"r²SCAN+rVV10": {"highest_filled": -5.23, "lowest_empty": -4.18}, "HSE06-D3(BJ)": {"highest_filled": -5.4, "lowest_empty": -3.86}}, "dipole_e_Å": 0.6}, {"state": "the leaving gas", "is": "a molecule of H₂", "lengths_Å": {"H125–H126": 0.74}, "stiff_vibrations_per_cm": [4432], "bonded_neighbours_Å": {"H125": "H126 0.74", "H126": "H125 0.74"}, "bader_charges_e": {"H125": 0.0, "H126": 0.0}, "homo_lumo_gap_eV": {"r²SCAN+rVV10": 10.91, "HSE06-D3(BJ)": 11.49}}]}, "structures": {"about": "Positions in Å of the reacting groups and the atoms that hold them, with the vacuum along +z. The slab is periodic in its plane, so two bonded atoms may be printed a cell apart. The minima and saddles are r²SCAN+rVV10's.", "the path's start": "Ga3 0.96 1.66 16.40; Ga6 3.75 3.27 16.40; N13 1.88 0.00 15.68; N15 -0.94 1.63 15.68; N16 4.73 1.64 15.68; N17 1.89 3.27 15.68; N20 4.73 4.90 15.68; H125 3.79 3.27 17.95; H126 0.94 1.62 17.95", "the saddle": "Ga3 0.93 1.65 16.40; Ga6 3.78 3.29 16.41; N13 1.89 -0.02 15.69; N15 -0.98 1.62 15.68; N16 4.74 1.63 15.69; N17 1.89 3.27 15.70; N20 4.75 4.93 15.67; H125 2.93 2.17 18.41; H126 2.25 1.79 18.40", "the path's end": "Ga3 0.98 1.66 16.40; Ga6 3.74 3.26 16.40; N13 1.89 -0.02 15.69; N15 -0.95 1.62 15.70; N16 4.74 1.62 15.69; N17 1.87 3.30 15.67; N20 4.74 4.91 15.70; H125 4.17 0.06 18.29; H126 3.49 -0.27 18.29"}, "run_times": ["relaxations with the learned potential PET-MAD and D3(BJ) (126 atoms): 25 s on 8 vCPUs (Intel Xeon).", "search for the step's paths with the learned potential PET-MAD and D3(BJ) (126 atoms): 387 s on 16 vCPUs (Intel Xeon).", "r²SCAN+rVV10 relaxation in our DFT code, with the learned potential PET-MAD choosing the steps, 3 runs (124 to 126 atoms): 139 to 667 s each on 16 vCPUs (AMD EPYC, Intel Xeon, Intel Xeon 6975P-C).", "r²SCAN+rVV10 single point in our DFT code, with a search for lower electronic states, 7 runs (124 to 126 atoms): 257 to 626 s each on 16 vCPUs (AMD EPYC, Intel Xeon).", "r²SCAN+rVV10 search for saddles and their ends in our DFT code, with the learned potential PET-MAD choosing the steps (126 atoms): 2,822 s on 16 vCPUs (Intel Xeon).", "r²SCAN+rVV10 relaxation of a molecule in our DFT code, with the learned potential PET-MAD choosing the steps (2 atoms): 17 s on 8 vCPUs (Intel Xeon).", "r²SCAN+rVV10 single point of a molecule in our DFT code, with a search for lower electronic states, 2 runs (2 atoms): 35 to 50 s each on 8 vCPUs (Intel Xeon).", "rev-vdW-DF2 single point of a molecule in our DFT code, with a search for lower electronic states (2 atoms): 23 s on 8 vCPUs (Intel Xeon).", "RPBE single point of a molecule in our DFT code, with a search for lower electronic states (2 atoms): 11 s on 8 vCPUs (Intel Xeon).", "HSE06-D3(BJ) single point of a molecule in our DFT code, with a search for lower electronic states (2 atoms): 19 s on 8 vCPUs (Intel Xeon).", "rev-vdW-DF2 single point in our DFT code, with a search for lower electronic states (126 atoms): 335 s on 16 vCPUs (Intel Xeon).", "RPBE single point in our DFT code, with a search for lower electronic states (126 atoms): 213 s on 16 vCPUs (AMD EPYC 9755).", "HSE06-D3(BJ) single point in our DFT code, with a search for lower electronic states (126 atoms): 1,001 s on 16 vCPUs (AMD EPYC).", "r²SCAN+rVV10 single point in our DFT code, with a search for lower electronic states (126 atoms): 1,062 s on 32 vCPUs (Intel Xeon).", "rev-vdW-DF2 single points on 3 structures in our DFT code, with a search for lower electronic states (126 atoms): 728 s on 16 vCPUs (Intel Xeon).", "RPBE single points on 3 structures in our DFT code, with a search for lower electronic states (126 atoms): 1,099 s on 16 vCPUs (Intel Xeon).", "HSE06-D3(BJ) single points on 3 structures in our DFT code, with a search for lower electronic states (126 atoms): 1,736 s on 32 vCPUs (AMD EPYC).", "r²SCAN+rVV10 single points on 3 structures in our DFT code, with a search for lower electronic states (126 atoms): 4,178 s on 32 vCPUs (Intel Xeon).", "r²SCAN+rVV10 force constants by finite differences in our DFT code, 4 runs (124 to 126 atoms): 2,055 to 7,235 s each on 16 vCPUs (Intel Xeon).", "r²SCAN+rVV10 force constants by finite differences in our DFT code (2 atoms): 54 s on 8 vCPUs (Intel Xeon)."]}